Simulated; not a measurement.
{"material": "amorphous AlScO₃ on GaN", "family": "amorphous insulators on GaN and silicon carbide", "design": {"channel": "GaN", "host": "Sc", "guest": "Al", "share": 0.5, "nitrogen": 0}, "what": "one periodic stack of amorphous AlScO₃ and GaN(0001), with two interfaces", "formula": "Al24Ga120Sc24H18N120O81", "method": "Quenched from the melt with the learned potential PET-MAD, and partly relaxed in r²SCAN with the channel's inner planes held. The barriers use this stack's line-up, HSE06 edges for the channel, and dielectric-dependent PBE0 edges for the vibrating glass. The channel is two mirrored halves, whose backs are capped with hydrogen and face each other across a gap.", "check_against_measurements": {"summary": "Barriers for holes were compared with 18 photoemission values from three groups, mostly of simple oxides on GaN. A change of insulator within one group's values was 0.63 eV off, against 1.03 eV for predicting no change, but among the metal oxides alone it was hardly better than predicting no change. Barriers for electrons failed the same check (1.6 eV off, no better than no change), and oxynitrides, the interface's own dipole and the other properties are unchecked.", "properties": {"barrier for holes": {"bar": "missed, with an error in a change of 0.63 eV, where 0.5 was allowed and predicting no change gives 1.03", "least_change_taken_as_resolved": "0.65 eV"}}, "failed": {"barrier for electrons": "an error in a change of 1.63 eV, against a bar of 0.50 and 1.60 for predicting no change"}}, "known_limit": "Against 12 measured cases on GaN and SiC, ten of this method's conduction edges were within about 0.8 eV, as often high as low. MgO's was about 3 eV too low, and that of an oxide of Al and Ti 1.5 eV too high. So a change in the barrier for electrons between insulators was no better than predicting none.", "caveats": ["By our own rule, a cell is partly crystallised if its cations' strongest Bragg peak is over half a perfect crystal's. Glassy ones have 0.15 to 0.4 of it, and some lie between.", "The hybrid's gaps of these glasses can miss those of real films by about 2 eV either way. Silica's is 9.9 eV against a measured 8.9 (Afanas'ev and Stesmans, 2000), and MgO's barriers on GaN are 2.3 eV for holes and 0.1 for electrons, against a measured 1.2 and 2.8 (Supardan and colleagues, 2019)."], "against_photoemission": "This very pair wasn't compared. In the check's Al₂O₃ on GaN, the insulator's conduction edge over the channel's valence edge is 0.13 eV above the median of 3 series of measurements (whose values span 0.8 eV), and the barrier for holes is within 0.1 eV of the median of 2 series of measurements (whose values span 0.8 eV). In the check's Al₀.₆₄Ti₀.₃₆O₁.₆₈ on GaN, the insulator's conduction edge over the channel's valence edge is 1.55 eV above one group's measured value, and the barrier for holes is 0.66 eV above one group's measured value. This design may miss by another amount.", "quench_ps": 13.8, "partly_crystallised": false, "strongest_bragg_peak_of_the_cations": 0.246, "barriers_ev": {"electrons": 1.987, "holes": 1.391}, "r2scan_gap_at_one_k_point_ev": 1.985, "largest_force_left_ev_angstrom": 0.05, "structure_from_learned_potential": {"lattice_angstrom": [[9.567, 5.524, 0.0], [-9.567, 5.524, 0.0], [0.0, 0.0, 45.935]], "sites_fractional": [["Ga", 0.9964, 0.4974, 0.6087], ["Ga", 0.1614, 0.8306, 0.6104], ["Ga", 0.9967, 0.9962, 0.6117], ["Ga", 0.1607, 0.3298, 0.6099], ["Ga", 0.3294, 0.6674, 0.6117], ["Ga", 0.3274, 0.1648, 0.6108], ["Ga", 0.4915, 0.4939, 0.6126], ["Ga", 0.6595, 0.8301, 0.6113], ["Ga", 0.4989, 0.0002, 0.611], ["Ga", 0.6659, 0.3335, 0.6138], ["Ga", 0.8262, 0.6635, 0.6116], ["Ga", 0.8257, 0.1639, 0.612], ["N", 0.1641, 0.6651, 0.5963], ["N", 0.331, 0.9994, 0.5975], ["N", 0.1613, 0.1632, 0.5962], ["N", 0.3293, 0.5, 0.5976], ["N", 0.4959, 0.8325, 0.5966], ["N", 0.4987, 0.3316, 0.5984], ["N", 0.6587, 0.6625, 0.5979], ["N", 0.828, 0.9967, 0.5982], ["N", 0.6625, 0.1684, 0.5972], ["N", 0.8278, 0.4976, 0.5969], ["N", 0.9933, 0.8277, 0.5968], ["N", 0.9943, 0.329, 0.5965], ["Ga", 0.1669, 0.6667, 0.5541], ["Ga", 0.3334, 0.0001, 0.5546], ["Ga", 0.1659, 0.1659, 0.5542], ["Ga", 0.3333, 0.5005, 0.5548], ["Ga", 0.4995, 0.8332, 0.5544], ["Ga", 0.5007, 0.3334, 0.5552], ["Ga", 0.6656, 0.666, 0.5549], ["Ga", 0.8328, 0.9997, 0.5551], ["Ga", 0.6664, 0.1676, 0.5548], ["Ga", 0.8318, 0.4994, 0.5545], ["Ga", 0.9989, 0.8324, 0.5545], ["Ga", 0.9992, 0.3323, 0.5542], ["N", 0.0, 0.5, 0.5403], ["N", 0.1667, 0.8333, 0.5403], ["N", 0.0, 0.0, 0.5403], ["N", 0.1667, 0.3333, 0.5403], ["N", 0.3333, 0.6667, 0.5403], ["N", 0.3333, 0.1667, 0.5403], ["N", 0.5, 0.5, 0.5403], ["N", 0.6667, 0.8333, 0.5403], ["N", 0.5, 0.0, 0.5403], ["N", 0.6667, 0.3333, 0.5403], ["N", 0.8333, 0.6667, 0.5403], ["N", 0.8333, 0.1667, 0.5403], ["Ga", 0.0, 0.5, 0.4977], ["Ga", 0.1667, 0.8333, 0.4977], ["Ga", 0.0, 0.0, 0.4977], ["Ga", 0.1667, 0.3333, 0.4977], ["Ga", 0.3333, 0.6667, 0.4977], ["Ga", 0.3333, 0.1667, 0.4977], ["Ga", 0.5, 0.5, 0.4977], ["Ga", 0.6667, 0.8333, 0.4977], ["Ga", 0.5, 0.0, 0.4977], ["Ga", 0.6667, 0.3333, 0.4977], ["Ga", 0.8333, 0.6667, 0.4977], ["Ga", 0.8333, 0.1667, 0.4977], ["N", 0.1667, 0.6667, 0.4838], ["N", 0.3333, 1.0, 0.4838], ["N", 0.1667, 0.1667, 0.4838], ["N", 0.3333, 0.5, 0.4838], ["N", 0.5, 0.8333, 0.4838], ["N", 0.5, 0.3333, 0.4838], ["N", 0.6667, 0.6667, 0.4838], ["N", 0.8333, 1.0, 0.4838], ["N", 0.6667, 0.1667, 0.4838], ["N", 0.8333, 0.5, 0.4838], ["N", 0.0, 0.8333, 0.4838], ["N", 1.0, 0.3333, 0.4838], ["Ga", 0.1667, 0.6667, 0.4412], ["Ga", 0.3333, 1.0, 0.4412], ["Ga", 0.1667, 0.1667, 0.4412], ["Ga", 0.3333, 0.5, 0.4412], ["Ga", 0.5, 0.8333, 0.4412], ["Ga", 0.5, 0.3333, 0.4412], ["Ga", 0.6667, 0.6667, 0.4412], ["Ga", 0.8333, 1.0, 0.4412], ["Ga", 0.6667, 0.1667, 0.4412], ["Ga", 0.8333, 0.5, 0.4412], ["Ga", 0.0, 0.8333, 0.4412], ["Ga", 1.0, 0.3333, 0.4412], ["N", 0.0, 0.5, 0.4273], ["N", 0.1667, 0.8333, 0.4273], ["N", 0.0, 0.0, 0.4273], ["N", 0.1667, 0.3333, 0.4273], ["N", 0.3333, 0.6667, 0.4273], ["N", 0.3333, 0.1667, 0.4273], ["N", 0.5, 0.5, 0.4273], ["N", 0.6667, 0.8333, 0.4273], ["N", 0.5, 0.0, 0.4273], ["N", 0.6667, 0.3333, 0.4273], ["N", 0.8333, 0.6667, 0.4273], ["N", 0.8333, 0.1667, 0.4273], ["Ga", 0.0, 0.5, 0.3847], ["Ga", 0.1667, 0.8333, 0.3847], ["Ga", 0.0, 0.0, 0.3847], ["Ga", 0.1667, 0.3333, 0.3847], ["Ga", 0.3333, 0.6667, 0.3847], ["Ga", 0.3333, 0.1667, 0.3847], ["Ga", 0.5, 0.5, 0.3847], ["Ga", 0.6667, 0.8333, 0.3847], ["Ga", 0.5, 0.0, 0.3847], ["Ga", 0.6667, 0.3333, 0.3847], ["Ga", 0.8333, 0.6667, 0.3847], ["Ga", 0.8333, 0.1667, 0.3847], ["N", 0.1667, 0.6667, 0.3707], ["N", 0.3333, 1.0, 0.3707], ["N", 0.1667, 0.1667, 0.3707], ["N", 0.3333, 0.5, 0.3707], ["N", 0.5, 0.8333, 0.3707], ["N", 0.5, 0.3333, 0.3707], ["N", 0.6667, 0.6667, 0.3707], ["N", 0.8333, 1.0, 0.3707], ["N", 0.6667, 0.1667, 0.3707], ["N", 0.8333, 0.5, 0.3707], ["N", 0.0, 0.8333, 0.3707], ["N", 1.0, 0.3333, 0.3707], ["H", 0.3333, 1.0, 0.3485], ["H", 0.1667, 0.1667, 0.3485], ["H", 0.3333, 0.5, 0.3485], ["H", 0.5, 0.8333, 0.3485], ["H", 0.6667, 0.6667, 0.3485], ["H", 0.6667, 0.1667, 0.3485], ["H", 0.8333, 0.5, 0.3485], ["H", 0.0, 0.8333, 0.3485], ["H", 1.0, 0.3333, 0.3485], ["Ga", 0.0018, 0.4978, 0.0009], ["Ga", 0.1768, 0.8298, 0.9989], ["Ga", 0.0116, 0.0028, 0.9991], ["Ga", 0.1745, 0.3333, 0.0008], ["Ga", 0.3448, 0.6689, 0.9994], ["Ga", 0.3402, 0.1687, 0.002], ["Ga", 0.5088, 0.5043, 0.0021], ["Ga", 0.6792, 0.8371, 0.9997], ["Ga", 0.5172, 0.0088, 0.9991], ["Ga", 0.6758, 0.3393, 0.0021], ["Ga", 0.8432, 0.6674, 0.9989], ["Ga", 0.844, 0.1692, 0.0001], ["N", 0.1749, 0.6645, 0.013], ["N", 0.3429, 0.999, 0.0127], ["N", 0.1729, 0.1668, 0.0149], ["N", 0.3394, 0.5024, 0.0142], ["N", 0.5101, 0.8379, 0.0129], ["N", 0.5056, 0.3357, 0.0152], ["N", 0.6783, 0.671, 0.0141], ["N", 0.8439, 0.0023, 0.0135], ["N", 0.6786, 0.172, 0.0144], ["N", 0.8416, 0.5048, 0.0157], ["N", 0.0119, 0.8359, 0.0127], ["N", 0.0077, 0.3341, 0.0145], ["Ga", 0.1676, 0.6663, 0.0561], ["Ga", 0.3344, 0.9993, 0.0561], ["Ga", 0.1668, 0.1663, 0.0569], ["Ga", 0.3336, 0.5003, 0.0567], ["Ga", 0.5014, 0.8341, 0.056], ["Ga", 0.5007, 0.3337, 0.0572], ["Ga", 0.669, 0.6677, 0.0565], ["Ga", 0.8349, 0.0004, 0.0562], ["Ga", 0.6682, 0.1673, 0.0567], ["Ga", 0.8345, 0.5012, 0.0572], ["Ga", 0.0014, 0.8336, 0.0558], ["Ga", 0.0006, 0.3333, 0.0567], ["N", 0.0, 0.5, 0.0705], ["N", 0.1667, 0.8333, 0.0705], ["N", 0.0, 0.0, 0.0705], ["N", 0.1667, 0.3333, 0.0705], ["N", 0.3333, 0.6667, 0.0705], ["N", 0.3333, 0.1667, 0.0705], ["N", 0.5, 0.5, 0.0705], ["N", 0.6667, 0.8333, 0.0705], ["N", 0.5, 0.0, 0.0705], ["N", 0.6667, 0.3333, 0.0705], ["N", 0.8333, 0.6667, 0.0705], ["N", 0.8333, 0.1667, 0.0705], ["Ga", 0.0, 0.5, 0.1131], ["Ga", 0.1667, 0.8333, 0.1131], ["Ga", 0.0, 0.0, 0.1131], ["Ga", 0.1667, 0.3333, 0.1131], ["Ga", 0.3333, 0.6667, 0.1131], ["Ga", 0.3333, 0.1667, 0.1131], ["Ga", 0.5, 0.5, 0.1131], ["Ga", 0.6667, 0.8333, 0.1131], ["Ga", 0.5, 0.0, 0.1131], ["Ga", 0.6667, 0.3333, 0.1131], ["Ga", 0.8333, 0.6667, 0.1131], ["Ga", 0.8333, 0.1667, 0.1131], ["N", 0.1667, 0.6667, 0.127], ["N", 0.3333, 1.0, 0.127], ["N", 0.1667, 0.1667, 0.127], ["N", 0.3333, 0.5, 0.127], ["N", 0.5, 0.8333, 0.127], ["N", 0.5, 0.3333, 0.127], ["N", 0.6667, 0.6667, 0.127], ["N", 0.8333, 1.0, 0.127], ["N", 0.6667, 0.1667, 0.127], ["N", 0.8333, 0.5, 0.127], ["N", 0.0, 0.8333, 0.127], ["N", 1.0, 0.3333, 0.127], ["Ga", 0.1667, 0.6667, 0.1696], ["Ga", 0.3333, 1.0, 0.1696], ["Ga", 0.1667, 0.1667, 0.1696], ["Ga", 0.3333, 0.5, 0.1696], ["Ga", 0.5, 0.8333, 0.1696], ["Ga", 0.5, 0.3333, 0.1696], ["Ga", 0.6667, 0.6667, 0.1696], ["Ga", 0.8333, 1.0, 0.1696], ["Ga", 0.6667, 0.1667, 0.1696], ["Ga", 0.8333, 0.5, 0.1696], ["Ga", 0.0, 0.8333, 0.1696], ["Ga", 1.0, 0.3333, 0.1696], ["N", 0.0, 0.5, 0.1836], ["N", 0.1667, 0.8333, 0.1836], ["N", 0.0, 0.0, 0.1836], ["N", 0.1667, 0.3333, 0.1836], ["N", 0.3333, 0.6667, 0.1836], ["N", 0.3333, 0.1667, 0.1836], ["N", 0.5, 0.5, 0.1836], ["N", 0.6667, 0.8333, 0.1836], ["N", 0.5, 0.0, 0.1836], ["N", 0.6667, 0.3333, 0.1836], ["N", 0.8333, 0.6667, 0.1836], ["N", 0.8333, 0.1667, 0.1836], ["Ga", 0.0, 0.5, 0.2262], ["Ga", 0.1667, 0.8333, 0.2262], ["Ga", 0.0, 0.0, 0.2262], ["Ga", 0.1667, 0.3333, 0.2262], ["Ga", 0.3333, 0.6667, 0.2262], ["Ga", 0.3333, 0.1667, 0.2262], ["Ga", 0.5, 0.5, 0.2262], ["Ga", 0.6667, 0.8333, 0.2262], ["Ga", 0.5, 0.0, 0.2262], ["Ga", 0.6667, 0.3333, 0.2262], ["Ga", 0.8333, 0.6667, 0.2262], ["Ga", 0.8333, 0.1667, 0.2262], ["N", 0.1667, 0.6667, 0.2401], ["N", 0.3333, 1.0, 0.2401], ["N", 0.1667, 0.1667, 0.2401], ["N", 0.3333, 0.5, 0.2401], ["N", 0.5, 0.8333, 0.2401], ["N", 0.5, 0.3333, 0.2401], ["N", 0.6667, 0.6667, 0.2401], ["N", 0.8333, 1.0, 0.2401], ["N", 0.6667, 0.1667, 0.2401], ["N", 0.8333, 0.5, 0.2401], ["N", 0.0, 0.8333, 0.2401], ["N", 1.0, 0.3333, 0.2401], ["H", 0.3333, 1.0, 0.2623], ["H", 0.1667, 0.1667, 0.2623], ["H", 0.3333, 0.5, 0.2623], ["H", 0.5, 0.8333, 0.2623], ["H", 0.6667, 0.6667, 0.2623], ["H", 0.6667, 0.1667, 0.2623], ["H", 0.8333, 0.5, 0.2623], ["H", 0.0, 0.8333, 0.2623], ["H", 1.0, 0.3333, 0.2623], ["Sc", 0.2669, 0.5472, 0.8355], ["O", 0.2253, 0.8258, 0.7077], ["Al", 0.3637, 0.8535, 0.8716], ["O", 0.4602, 0.2465, 0.8604], ["O", 0.3417, 0.6284, 0.7506], ["Sc", 0.2824, 0.4752, 0.7196], ["O", 0.0863, 0.6382, 0.757], ["Sc", 0.5144, 0.3662, 0.9398], ["O", 0.2818, 0.7397, 0.8063], ["O", 0.6846, 0.8322, 0.9592], ["O", 0.0269, 0.0076, 0.958], ["Sc", 0.2356, 0.9963, 0.6771], ["O", 0.049, 0.1864, 0.9137], ["O", 0.8927, 0.854, 0.9059], ["O", 0.175, 0.3847, 0.8609], ["Al", 0.8633, 0.5687, 0.8408], ["O", 0.2125, 0.683, 0.8624], ["O", 0.0895, 0.3503, 0.7448], ["O", 0.7866, 0.6234, 0.6514], ["O", 0.3797, 0.2036, 0.8065], ["O", 0.5176, 0.8953, 0.8523], ["O", 0.842, 0.1283, 0.7602], ["Sc", 0.8506, 0.5451, 0.7774], ["O", 0.4925, 0.617, 0.7083], ["Al", 0.5335, 0.6791, 0.9445], ["O", 0.9293, 0.4649, 0.8606], ["O", 0.4951, 0.8911, 0.7635], ["O", 0.1465, 0.5012, 0.6965], ["Sc", 0.9944, 0.4803, 0.7255], ["O", 0.425, 0.0896, 0.6937], ["Al", 0.2212, 0.0898, 0.7856], ["Sc", 0.4204, 0.9776, 0.7296], ["Sc", 0.7194, 0.0167, 0.8662], ["O", 0.8056, 0.3171, 0.9195], ["O", 0.3108, 0.1731, 0.6508], ["O", 0.1386, 0.1871, 0.7773], ["Al", 0.8377, 0.4931, 0.9402], ["O", 0.6801, 0.3693, 0.9633], ["O", 0.1607, 0.3229, 0.6501], ["Sc", 0.025, 0.818, 0.9318], ["O", 0.9388, 0.2609, 0.8121], ["O", 0.9799, 0.6343, 0.9125], ["O", 0.1516, 0.5428, 0.9155], ["O", 0.4981, 0.1842, 0.9119], ["Al", 0.8466, 0.5121, 0.6653], ["Sc", 0.1478, 0.7957, 0.8274], ["O", 0.7538, 0.3888, 0.8166], ["O", 0.5126, 0.5254, 0.9622], ["O", 0.5267, 0.9979, 0.6509], ["O", 0.6653, 0.798, 0.7499], ["O", 0.3753, 0.682, 0.9577], ["O", 0.9818, 0.7404, 0.8578], ["O", 0.6921, 0.346, 0.6559], ["O", 0.9906, 0.5054, 0.6488], ["O", 0.8365, 0.3842, 0.7566], ["Al", 0.8063, 0.7879, 0.7352], ["O", 0.6192, 0.7979, 0.6518], ["O", 0.9752, 0.4713, 0.9616], ["O", 0.3508, 0.8476, 0.9103], ["O", 0.3342, 0.3006, 0.9157], ["Sc", 0.6715, 0.3214, 0.885], ["O", 0.5498, 0.0518, 0.9589], ["O", 0.9271, 0.0765, 0.8625], ["Al", 0.7809, 0.2203, 0.7399], ["Sc", 0.155, 0.6712, 0.6746], ["Sc", 0.7182, 0.6556, 0.8909], ["Sc", 0.0294, 0.3497, 0.9366], ["Sc", 0.9838, 0.2813, 0.6749], ["O", 0.1929, 0.1293, 0.8663], ["O", 0.9269, 0.9464, 0.7536], ["Al", 0.7063, 0.1472, 0.9366], ["O", 0.8691, 0.6828, 0.7477], ["Sc", 0.6235, 0.6457, 0.6746], ["O", 0.8522, 0.2964, 0.7045], ["O", 0.3394, 0.1746, 0.962], ["O", 0.0065, 0.9755, 0.6503], ["O", 0.7539, 0.7827, 0.8537], ["O", 0.2094, 0.0257, 0.917], ["O", 0.6978, 0.4989, 0.8601], ["O", 0.7086, 0.8859, 0.8045], ["O", 0.1684, 0.8312, 0.6502], ["O", 0.2035, 0.8158, 0.9572], ["O", 0.978, 0.6328, 0.8103], ["Al", 0.3043, 0.3159, 0.6661], ["O", 0.6139, 0.1361, 0.7271], ["Al", 0.218, 0.6221, 0.7755], ["Sc", 0.9642, 0.9144, 0.8596], ["O", 0.1782, 0.4722, 0.7971], ["Al", 0.3034, 0.1058, 0.8392], ["Al", 0.4917, 0.8372, 0.6664], ["O", 0.684, 0.58, 0.8057], ["Al", 0.7826, 0.9563, 0.7697], ["O", 0.6923, 0.4797, 0.9153], ["Al", 0.2564, 0.7039, 0.9347], ["Al", 0.3406, 0.1776, 0.8923], ["Al", 0.9411, 0.9555, 0.6843], ["Al", 0.8509, 0.3153, 0.8334], ["O", 0.4628, 0.469, 0.6537], ["O", 0.9521, 0.5933, 0.6968], ["O", 0.2561, 0.2928, 0.7039], ["O", 0.8476, 0.1585, 0.959], ["Sc", 0.0711, 0.1434, 0.7323], ["O", 0.5686, 0.6669, 0.9086], ["O", 0.1611, 0.3099, 0.9611], ["Sc", 0.4959, 0.8411, 0.8052], ["O", 0.7973, 0.7987, 0.6975], ["Sc", 0.5697, 0.3799, 0.8236], ["Sc", 0.6315, 0.1669, 0.6807], ["Sc", 0.0879, 0.8192, 0.7362], ["Al", 0.0628, 0.5797, 0.8858], ["Al", 0.5029, 0.7594, 0.7341], ["O", 0.727, 0.1971, 0.859], ["O", 0.4951, 0.8615, 0.7045], ["Al", 0.058, 0.2966, 0.7833], ["O", 0.0829, 0.9706, 0.7073], ["O", 0.9482, 0.1089, 0.6978], ["Sc", 0.3696, 0.0156, 0.9373], ["O", 0.475, 0.6528, 0.8229], ["O", 0.1429, 0.9782, 0.8178], ["O", 0.8787, 0.6661, 0.9596], ["O", 0.305, 0.9582, 0.8551], ["O", 0.3332, 0.6997, 0.652], ["Al", 0.659, 0.7159, 0.8203], ["Sc", 0.8535, 0.9872, 0.9317], ["Al", 0.0935, 0.216, 0.8745], ["O", 0.2414, 0.9847, 0.7589], ["O", 0.8177, 0.1751, 0.6514], ["O", 0.7157, 0.0298, 0.9104], ["Al", 0.1854, 0.1764, 0.9391]]}, "structure_after_r2scan": {"lattice_angstrom": [[9.567, 5.524, 0.0], [-9.567, 5.524, 0.0], [0.0, 0.0, 45.935]], "sites_fractional": [["Ga", 0.9948, 0.4983, 0.6084], ["Ga", 0.1604, 0.8311, 0.6102], ["Ga", 0.9946, 0.996, 0.6114], ["Ga", 0.1587, 0.3296, 0.6096], ["Ga", 0.3273, 0.6671, 0.6113], ["Ga", 0.3255, 0.1647, 0.6106], ["Ga", 0.4899, 0.4937, 0.6123], ["Ga", 0.6574, 0.8296, 0.6111], ["Ga", 0.498, 0.0002, 0.6107], ["Ga", 0.6641, 0.3331, 0.6134], ["Ga", 0.8241, 0.6633, 0.6115], ["Ga", 0.825, 0.1643, 0.6117], ["N", 0.1626, 0.6656, 0.5962], ["N", 0.33, 0.9998, 0.5974], ["N", 0.1595, 0.1631, 0.596], ["N", 0.3278, 0.4997, 0.5975], ["N", 0.4943, 0.8323, 0.5965], ["N", 0.497, 0.3314, 0.5982], ["N", 0.6569, 0.6624, 0.5978], ["N", 0.8259, 0.9964, 0.598], ["N", 0.6614, 0.1684, 0.5971], ["N", 0.8259, 0.4977, 0.5968], ["N", 0.9918, 0.8277, 0.5968], ["N", 0.9932, 0.3299, 0.5964], ["Ga", 0.1668, 0.6669, 0.5541], ["Ga", 0.3333, 0.0002, 0.5547], ["Ga", 0.1656, 0.1659, 0.5542], ["Ga", 0.3331, 0.5005, 0.5548], ["Ga", 0.4994, 0.8333, 0.5544], ["Ga", 0.5004, 0.3333, 0.5552], ["Ga", 0.6653, 0.666, 0.5549], ["Ga", 0.8325, 0.9997, 0.5551], ["Ga", 0.6662, 0.1676, 0.5548], ["Ga", 0.8316, 0.4995, 0.5545], ["Ga", 0.9987, 0.8324, 0.5546], ["Ga", 0.9991, 0.3325, 0.5542], ["N", 0.0, 0.5, 0.5403], ["N", 0.1667, 0.8333, 0.5403], ["N", 0.0, 0.0, 0.5403], ["N", 0.1667, 0.3333, 0.5403], ["N", 0.3333, 0.6667, 0.5403], ["N", 0.3333, 0.1667, 0.5403], ["N", 0.5, 0.5, 0.5403], ["N", 0.6667, 0.8333, 0.5403], ["N", 0.5, 0.0, 0.5403], ["N", 0.6667, 0.3333, 0.5403], ["N", 0.8333, 0.6667, 0.5403], ["N", 0.8333, 0.1667, 0.5403], ["Ga", 0.0, 0.5, 0.4977], ["Ga", 0.1667, 0.8333, 0.4977], ["Ga", 0.0, 0.0, 0.4977], ["Ga", 0.1667, 0.3333, 0.4977], ["Ga", 0.3333, 0.6667, 0.4977], ["Ga", 0.3333, 0.1667, 0.4977], ["Ga", 0.5, 0.5, 0.4977], ["Ga", 0.6667, 0.8333, 0.4977], ["Ga", 0.5, 0.0, 0.4977], ["Ga", 0.6667, 0.3333, 0.4977], ["Ga", 0.8333, 0.6667, 0.4977], ["Ga", 0.8333, 0.1667, 0.4977], ["N", 0.1667, 0.6667, 0.4838], ["N", 0.3333, 1.0, 0.4838], ["N", 0.1667, 0.1667, 0.4838], ["N", 0.3333, 0.5, 0.4838], ["N", 0.5, 0.8333, 0.4838], ["N", 0.5, 0.3333, 0.4838], ["N", 0.6667, 0.6667, 0.4838], ["N", 0.8333, 1.0, 0.4838], ["N", 0.6667, 0.1667, 0.4838], ["N", 0.8333, 0.5, 0.4838], ["N", 0.0, 0.8333, 0.4838], ["N", 1.0, 0.3333, 0.4838], ["Ga", 0.1667, 0.6667, 0.4412], ["Ga", 0.3333, 1.0, 0.4412], ["Ga", 0.1667, 0.1667, 0.4412], ["Ga", 0.3333, 0.5, 0.4412], ["Ga", 0.5, 0.8333, 0.4412], ["Ga", 0.5, 0.3333, 0.4412], ["Ga", 0.6667, 0.6667, 0.4412], ["Ga", 0.8333, 1.0, 0.4412], ["Ga", 0.6667, 0.1667, 0.4412], ["Ga", 0.8333, 0.5, 0.4412], ["Ga", 0.0, 0.8333, 0.4412], ["Ga", 1.0, 0.3333, 0.4412], ["N", 0.0, 0.5, 0.4273], ["N", 0.1667, 0.8333, 0.4273], ["N", 0.0, 0.0, 0.4273], ["N", 0.1667, 0.3333, 0.4273], ["N", 0.3333, 0.6667, 0.4273], ["N", 0.3333, 0.1667, 0.4273], ["N", 0.5, 0.5, 0.4273], ["N", 0.6667, 0.8333, 0.4273], ["N", 0.5, 0.0, 0.4273], ["N", 0.6667, 0.3333, 0.4273], ["N", 0.8333, 0.6667, 0.4273], ["N", 0.8333, 0.1667, 0.4273], ["Ga", 0.0, 0.5, 0.3847], ["Ga", 0.1667, 0.8333, 0.3847], ["Ga", 0.0, 0.0, 0.3847], ["Ga", 0.1667, 0.3333, 0.3847], ["Ga", 0.3333, 0.6667, 0.3847], ["Ga", 0.3333, 0.1667, 0.3847], ["Ga", 0.5, 0.5, 0.3847], ["Ga", 0.6667, 0.8333, 0.3847], ["Ga", 0.5, 0.0, 0.3847], ["Ga", 0.6667, 0.3333, 0.3847], ["Ga", 0.8333, 0.6667, 0.3847], ["Ga", 0.8333, 0.1667, 0.3847], ["N", 0.1667, 0.6667, 0.3707], ["N", 0.3333, 1.0, 0.3707], ["N", 0.1667, 0.1667, 0.3707], ["N", 0.3333, 0.5, 0.3707], ["N", 0.5, 0.8333, 0.3707], ["N", 0.5, 0.3333, 0.3707], ["N", 0.6667, 0.6667, 0.3707], ["N", 0.8333, 1.0, 0.3707], ["N", 0.6667, 0.1667, 0.3707], ["N", 0.8333, 0.5, 0.3707], ["N", 0.0, 0.8333, 0.3707], ["N", 1.0, 0.3333, 0.3707], ["H", 0.3333, 1.0, 0.3485], ["H", 0.1667, 0.1667, 0.3485], ["H", 0.3333, 0.5, 0.3485], ["H", 0.5, 0.8333, 0.3485], ["H", 0.6667, 0.6667, 0.3485], ["H", 0.6667, 0.1667, 0.3485], ["H", 0.8333, 0.5, 0.3485], ["H", 0.0, 0.8333, 0.3485], ["H", 1.0, 0.3333, 0.3485], ["Ga", 0.9984, 0.4974, 0.0005], ["Ga", 0.1736, 0.8297, 0.9986], ["Ga", 0.0081, 0.0029, 0.9988], ["Ga", 0.1713, 0.3335, 0.0004], ["Ga", 0.3418, 0.6694, 0.9992], ["Ga", 0.3369, 0.1686, 0.0018], ["Ga", 0.5061, 0.5051, 0.0018], ["Ga", 0.6761, 0.8372, 0.9994], ["Ga", 0.5143, 0.0093, 0.9988], ["Ga", 0.6728, 0.3396, 0.0016], ["Ga", 0.84, 0.6674, 0.9987], ["Ga", 0.8411, 0.1695, 0.9997], ["N", 0.172, 0.6645, 0.0127], ["N", 0.3402, 0.9992, 0.0125], ["N", 0.1698, 0.167, 0.0147], ["N", 0.3368, 0.5028, 0.014], ["N", 0.5075, 0.8382, 0.0127], ["N", 0.5029, 0.3362, 0.0148], ["N", 0.6758, 0.6714, 0.014], ["N", 0.8411, 0.0025, 0.0133], ["N", 0.6762, 0.1724, 0.0141], ["N", 0.8388, 0.5048, 0.0154], ["N", 0.0093, 0.8361, 0.0124], ["N", 0.0049, 0.3342, 0.0142], ["Ga", 0.1673, 0.6662, 0.056], ["Ga", 0.3342, 0.9993, 0.0559], ["Ga", 0.1663, 0.1664, 0.0568], ["Ga", 0.3332, 0.5003, 0.0565], ["Ga", 0.5011, 0.8342, 0.0559], ["Ga", 0.5004, 0.3339, 0.057], ["Ga", 0.6687, 0.6677, 0.0564], ["Ga", 0.8346, 0.0004, 0.0561], ["Ga", 0.6681, 0.1674, 0.0565], ["Ga", 0.8341, 0.5011, 0.057], ["Ga", 0.0012, 0.8337, 0.0557], ["Ga", 0.0003, 0.3333, 0.0565], ["N", 0.0, 0.5, 0.0705], ["N", 0.1667, 0.8333, 0.0705], ["N", 0.0, 0.0, 0.0705], ["N", 0.1667, 0.3333, 0.0705], ["N", 0.3333, 0.6667, 0.0705], ["N", 0.3333, 0.1667, 0.0705], ["N", 0.5, 0.5, 0.0705], ["N", 0.6667, 0.8333, 0.0705], ["N", 0.5, 0.0, 0.0705], ["N", 0.6667, 0.3333, 0.0705], ["N", 0.8333, 0.6667, 0.0705], ["N", 0.8333, 0.1667, 0.0705], ["Ga", 0.0, 0.5, 0.1131], ["Ga", 0.1667, 0.8333, 0.1131], ["Ga", 0.0, 0.0, 0.1131], ["Ga", 0.1667, 0.3333, 0.1131], ["Ga", 0.3333, 0.6667, 0.1131], ["Ga", 0.3333, 0.1667, 0.1131], ["Ga", 0.5, 0.5, 0.1131], ["Ga", 0.6667, 0.8333, 0.1131], ["Ga", 0.5, 0.0, 0.1131], ["Ga", 0.6667, 0.3333, 0.1131], ["Ga", 0.8333, 0.6667, 0.1131], ["Ga", 0.8333, 0.1667, 0.1131], ["N", 0.1667, 0.6667, 0.127], ["N", 0.3333, 1.0, 0.127], ["N", 0.1667, 0.1667, 0.127], ["N", 0.3333, 0.5, 0.127], ["N", 0.5, 0.8333, 0.127], ["N", 0.5, 0.3333, 0.127], ["N", 0.6667, 0.6667, 0.127], ["N", 0.8333, 1.0, 0.127], ["N", 0.6667, 0.1667, 0.127], ["N", 0.8333, 0.5, 0.127], ["N", 0.0, 0.8333, 0.127], ["N", 1.0, 0.3333, 0.127], ["Ga", 0.1667, 0.6667, 0.1696], ["Ga", 0.3333, 1.0, 0.1696], ["Ga", 0.1667, 0.1667, 0.1696], ["Ga", 0.3333, 0.5, 0.1696], ["Ga", 0.5, 0.8333, 0.1696], ["Ga", 0.5, 0.3333, 0.1696], ["Ga", 0.6667, 0.6667, 0.1696], ["Ga", 0.8333, 1.0, 0.1696], ["Ga", 0.6667, 0.1667, 0.1696], ["Ga", 0.8333, 0.5, 0.1696], ["Ga", 0.0, 0.8333, 0.1696], ["Ga", 1.0, 0.3333, 0.1696], ["N", 0.0, 0.5, 0.1836], ["N", 0.1667, 0.8333, 0.1836], ["N", 0.0, 0.0, 0.1836], ["N", 0.1667, 0.3333, 0.1836], ["N", 0.3333, 0.6667, 0.1836], ["N", 0.3333, 0.1667, 0.1836], ["N", 0.5, 0.5, 0.1836], ["N", 0.6667, 0.8333, 0.1836], ["N", 0.5, 0.0, 0.1836], ["N", 0.6667, 0.3333, 0.1836], ["N", 0.8333, 0.6667, 0.1836], ["N", 0.8333, 0.1667, 0.1836], ["Ga", 0.0, 0.5, 0.2262], ["Ga", 0.1667, 0.8333, 0.2262], ["Ga", 0.0, 0.0, 0.2262], ["Ga", 0.1667, 0.3333, 0.2262], ["Ga", 0.3333, 0.6667, 0.2262], ["Ga", 0.3333, 0.1667, 0.2262], ["Ga", 0.5, 0.5, 0.2262], ["Ga", 0.6667, 0.8333, 0.2262], ["Ga", 0.5, 0.0, 0.2262], ["Ga", 0.6667, 0.3333, 0.2262], ["Ga", 0.8333, 0.6667, 0.2262], ["Ga", 0.8333, 0.1667, 0.2262], ["N", 0.1667, 0.6667, 0.2401], ["N", 0.3333, 1.0, 0.2401], ["N", 0.1667, 0.1667, 0.2401], ["N", 0.3333, 0.5, 0.2401], ["N", 0.5, 0.8333, 0.2401], ["N", 0.5, 0.3333, 0.2401], ["N", 0.6667, 0.6667, 0.2401], ["N", 0.8333, 1.0, 0.2401], ["N", 0.6667, 0.1667, 0.2401], ["N", 0.8333, 0.5, 0.2401], ["N", 0.0, 0.8333, 0.2401], ["N", 1.0, 0.3333, 0.2401], ["H", 0.3333, 1.0, 0.2623], ["H", 0.1667, 0.1667, 0.2623], ["H", 0.3333, 0.5, 0.2623], ["H", 0.5, 0.8333, 0.2623], ["H", 0.6667, 0.6667, 0.2623], ["H", 0.6667, 0.1667, 0.2623], ["H", 0.8333, 0.5, 0.2623], ["H", 0.0, 0.8333, 0.2623], ["H", 1.0, 0.3333, 0.2623], ["Sc", 0.2504, 0.5431, 0.835], ["O", 0.2161, 0.8274, 0.7075], ["Al", 0.3547, 0.8538, 0.8711], ["O", 0.4485, 0.2459, 0.8605], ["O", 0.3306, 0.6256, 0.7507], ["Sc", 0.2733, 0.472, 0.7199], ["O", 0.0759, 0.6374, 0.7565], ["Sc", 0.5046, 0.3645, 0.9398], ["O", 0.2678, 0.737, 0.8058], ["O", 0.6785, 0.8322, 0.9588], ["O", 0.0188, 0.0069, 0.9576], ["Sc", 0.2289, 0.9964, 0.6772], ["O", 0.0379, 0.1837, 0.9134], ["O", 0.8828, 0.8519, 0.9053], ["O", 0.1592, 0.3812, 0.8607], ["Al", 0.8565, 0.5693, 0.8411], ["O", 0.2042, 0.6843, 0.8619], ["O", 0.0796, 0.3485, 0.7442], ["O", 0.7804, 0.6215, 0.6511], ["O", 0.3668, 0.2002, 0.8064], ["O", 0.5089, 0.8979, 0.8518], ["O", 0.8369, 0.1294, 0.7604], ["Sc", 0.8333, 0.541, 0.777], ["O", 0.483, 0.6147, 0.7082], ["Al", 0.5274, 0.6796, 0.9441], ["O", 0.9269, 0.4682, 0.8592], ["O", 0.4815, 0.888, 0.7632], ["O", 0.1395, 0.5002, 0.6962], ["Sc", 0.9864, 0.479, 0.7253], ["O", 0.4199, 0.0894, 0.6932], ["Al", 0.2065, 0.0869, 0.786], ["Sc", 0.4122, 0.9757, 0.729], ["Sc", 0.709, 0.0203, 0.866], ["O", 0.797, 0.3176, 0.919], ["O", 0.3046, 0.1722, 0.6505], ["O", 0.1257, 0.1849, 0.7771], ["Al", 0.8288, 0.4919, 0.9398], ["O", 0.6724, 0.3676, 0.9628], ["O", 0.1564, 0.3226, 0.6497], ["Sc", 0.0143, 0.8159, 0.9315], ["O", 0.9232, 0.2534, 0.8122], ["O", 0.9658, 0.6303, 0.9122], ["O", 0.1437, 0.5457, 0.9149], ["O", 0.4869, 0.1823, 0.9116], ["Al", 0.8416, 0.5114, 0.6652], ["Sc", 0.1375, 0.7946, 0.8272], ["O", 0.7466, 0.3901, 0.816], ["O", 0.5066, 0.526, 0.9619], ["O", 0.5249, 0.9973, 0.6507], ["O", 0.656, 0.8015, 0.7489], ["O", 0.3694, 0.6827, 0.9573], ["O", 0.9768, 0.7382, 0.859], ["O", 0.6892, 0.3447, 0.6554], ["O", 0.9874, 0.5095, 0.6483], ["O", 0.8256, 0.3821, 0.7561], ["Al", 0.7949, 0.7864, 0.7349], ["O", 0.6119, 0.7944, 0.6514], ["O", 0.9677, 0.4703, 0.9612], ["O", 0.3421, 0.848, 0.9098], ["O", 0.3244, 0.2996, 0.9158], ["Sc", 0.6576, 0.3194, 0.885], ["O", 0.5423, 0.0521, 0.9585], ["O", 0.9141, 0.0714, 0.8623], ["Al", 0.7742, 0.219, 0.7396], ["Sc", 0.1498, 0.6722, 0.6746], ["Sc", 0.7094, 0.6537, 0.8904], ["Sc", 0.0223, 0.3504, 0.936], ["Sc", 0.9814, 0.2821, 0.6752], ["O", 0.182, 0.1287, 0.8664], ["O", 0.9168, 0.9431, 0.7535], ["Al", 0.6997, 0.1487, 0.9366], ["O", 0.8544, 0.6777, 0.7468], ["Sc", 0.6166, 0.6435, 0.6748], ["O", 0.845, 0.2965, 0.7041], ["O", 0.3307, 0.1729, 0.9618], ["O", 0.9982, 0.9752, 0.6501], ["O", 0.7455, 0.7738, 0.8519], ["O", 0.1998, 0.0246, 0.9168], ["O", 0.6895, 0.4971, 0.8595], ["O", 0.694, 0.8798, 0.8037], ["O", 0.1664, 0.8335, 0.6499], ["O", 0.196, 0.8146, 0.9567], ["O", 0.9605, 0.6432, 0.8095], ["Al", 0.2995, 0.3158, 0.666], ["O", 0.6092, 0.1289, 0.7262], ["Al", 0.2055, 0.6193, 0.7751], ["Sc", 0.953, 0.9104, 0.8586], ["O", 0.159, 0.4681, 0.7966], ["Al", 0.2918, 0.1048, 0.8394], ["Al", 0.485, 0.835, 0.6662], ["O", 0.6568, 0.5686, 0.804], ["Al", 0.7742, 0.9558, 0.7697], ["O", 0.6802, 0.4779, 0.9149], ["Al", 0.2507, 0.7047, 0.9343], ["Al", 0.3292, 0.1762, 0.8924], ["Al", 0.9331, 0.955, 0.6841], ["Al", 0.8427, 0.3165, 0.8333], ["O", 0.4583, 0.468, 0.6532], ["O", 0.946, 0.5931, 0.6965], ["O", 0.2493, 0.2909, 0.7035], ["O", 0.8411, 0.1594, 0.9587], ["Sc", 0.0659, 0.1391, 0.732], ["O", 0.5611, 0.6692, 0.9081], ["O", 0.1527, 0.309, 0.9607], ["Sc", 0.4832, 0.8398, 0.8049], ["O", 0.7893, 0.7989, 0.6972], ["Sc", 0.5596, 0.3776, 0.8232], ["Sc", 0.6277, 0.1652, 0.6806], ["Sc", 0.0764, 0.8161, 0.7362], ["Al", 0.0542, 0.5835, 0.8854], ["Al", 0.491, 0.7568, 0.7341], ["O", 0.717, 0.2008, 0.859], ["O", 0.4815, 0.8558, 0.704], ["Al", 0.0393, 0.2901, 0.7826], ["O", 0.0741, 0.9696, 0.7069], ["O", 0.9419, 0.1084, 0.6981], ["Sc", 0.3602, 0.0146, 0.9372], ["O", 0.4591, 0.6505, 0.8223], ["O", 0.1283, 0.9764, 0.8183], ["O", 0.8693, 0.6648, 0.9593], ["O", 0.2959, 0.958, 0.8545], ["O", 0.3271, 0.699, 0.6514], ["Al", 0.6418, 0.7091, 0.8194], ["Sc", 0.8449, 0.9867, 0.9311], ["Al", 0.08, 0.2128, 0.8741], ["O", 0.226, 0.9843, 0.7588], ["O", 0.8183, 0.1771, 0.6509], ["O", 0.7086, 0.0323, 0.9101], ["Al", 0.1758, 0.175, 0.939]]}, "definitions": "The barrier for holes is the channel's valence edge less the insulator's, and that for electrons is the insulator's conduction edge less the channel's. By our own rule, the glass's valence edge passes over one filled level for every 20 anions, which in oxides usually puts it 0.2 to 0.7 eV under the highest, and with nitrogen can put it further. Its conduction edge passes over up to as many empty levels that are spread over fewer than ten atoms.", "run_times": ["r²SCAN and HSE06 on the channel's crystal (4 atoms): 11 s on 16 vCPUs (Intel Xeon).", "melt, quench and vibrations of the glass with PET-MAD, 6 runs (115 atoms): 2,733 to 3,621 s each on 4 vCPUs (AMD EPYC).", "r²SCAN relaxation of the glass in the DFT code, 6 runs (115 atoms): 91 to 997 s each on 16 vCPUs (AMD EPYC, Intel Xeon).", "levels of the glass in the DFT code, once with HSE06 and twice with dielectric-dependent PBE0, 6 runs (115 atoms): 231 to 349 s each on 16 vCPUs (AMD EPYC, Intel Xeon).", "melt and quench of the insulator on the channel with PET-MAD, 10 runs (297 atoms): 709 to 1,213 s each on 16 vCPUs (AMD EPYC, Intel Xeon).", "r²SCAN relaxation of the stack in the DFT code, 10 runs (387 atoms): 383 to 1,516 s each on 16 vCPUs (AMD EPYC, Intel Xeon)."]}